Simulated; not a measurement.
{"formula": "Rb3LiPa2S6", "space_group": "C2/m", "property": "effective masses", "method": {"name": "r²SCAN+rVV10 without spin–orbit coupling or phonons, as the bare bands' conductivity masses, averaged over each edge's carriers at 300 K", "program": "The DFT code and BoltzTraP2 26.3.1"}, "notes": ["A carrier's mass is the harmonic mean over directions.", "The distance to the next band is the least at one k-point, among the states within 0.1 eV of the edge.", "The moments are held in their order, which a real crystal may have lost at 300 K. Another order, even of nearly the same energy, can halve or double a heavy mass.", "Values are capped at 50 mₑ. A heavier mass is only rough, and the interpolation's noise can make it far too light.", "In reality an actinide's 5f bands are much changed by spin–orbit coupling and by correlation, which are left out, so the figures for any edge that is made of them are only a rough guide.", "Coordinates of k are in the reciprocal axes of the conventional cell.", "The remaining notes are on the crystal's structure and ground state.", "Few compounds of Pa have been made, so a missing competing phase is likelier than usual.", "A partly filled 5f shell has several states in r²SCAN, and a calculation can end in one that is up to 0.1 eV per atom above the lowest, with another gap and another ranking of the magnetic orders.", "r²SCAN puts the filled 5f levels of protactinium too high and the empty ones too low, so the real gap may be much wider than r²SCAN's.", "With spin–orbit coupling a gap in r²SCAN+rVV10 is usually too narrow, so it needn't be nearer the real one than the gap without.", "r²SCAN+rVV10 can choose the wrong magnetic order, or give one to a crystal that really has none."], "caution": "Some of these results are doubtful; see the notes after them.", "structure": {"cell": {"a": 7.109, "b": 12.33, "c": 7.926, "beta": 107.16}, "sites": [["Rb", "2a", 0, 0, 0], ["Rb", "4g", 0, 0.3417, 0], ["Li", "2d", 0, 0.5, 0.5], ["Pa", "4h", 0, 0.1672, 0.5], ["S", "4i", 0.2188, 0, 0.6909], ["S", "8j", 0.2393, 0.3258, 0.6967]], "relaxed_in": "r²SCAN+rVV10", "starting_structure": "a calculated one from the Alexandria database"}, "values": {"electron_mass_mₑ": 3.4, "electron_masses_by_direction_mₑ": {"at 5° from the normal to the ab plane": 2.4, "at 5° from a": 4.1, "along b": 4.7}, "electron_density_of_states_mass_mₑ": 4.6, "effective_density_of_conduction_states_at_300_K_per_cm3": 2.5e+20, "conduction_bottom_at": "zone-boundary point k = (0.5, 0.5, −0.5)", "distance_to_the_next_conduction_band_of_its_spin_eV": 0.03, "hole_mass_mₑ": "over 50", "hole_masses_by_direction_mₑ": {"at 5° from the normal to the ab plane": "over 50", "at 5° from a": "over 50", "along b": "over 50"}, "hole_density_of_states_mass_mₑ": 29, "effective_density_of_valence_states_at_300_K_per_cm3": 3.9e+21, "valence_top_at": "zone-boundary point k = (0, 1, 0)", "distance_to_the_next_valence_band_of_its_spin_eV": 2.37}, "ground_state": {"method": "r²SCAN+rVV10", "program": "dft", "energy_above_hull_meV_per_atom": 15, "magnetic_order": "antiferromagnetic"}, "notes_on_the_results": {"notes": ["Holes, whose edge lies at the zone-boundary point k = (0, 1, 0): 160 mₑ at 5° from the normal to the ab plane, 600 at 5° from a and 1600 along b, with a harmonic mean of 360. Their density-of-states mass, with all bands and valleys, is 28.7 mₑ. At the edge's own wavevector, the next band of its spin lies 2.41 eV lower. Among the states within 0.1 eV of the edge, that vertical distance falls to about 2.37 eV.", "The gap of these bands, 0.77 eV, is well under HSE06's, 2.19, so their edges may be other states than the real ones, or have other shapes.", "The remaining notes are on the crystal's structure and ground state.", "The ground state's moments on protactinium are the spins alone, without the orbital moments that spin–orbit coupling brings. The real moments on protactinium, and their order, may be quite different, or they may vanish."], "on_the_method": {"known_error": "We have no test on magnets or on bands as narrow as its electrons' and holes', whose masses depend strongly on the functional, and whose real carriers often hop as small polarons."}}, "run_times": {"this_property": ["r²SCAN+rVV10 single point with band energies, 5 runs (12 atoms, 120 k-points, spin-polarised): from 36 s (bands at 53 k-points) to 1.9 min (bands at 320 k-points) on 16 vCPUs (Intel Xeon), summing to 5.7 min.", "BoltzTraP2, band interpolation and Boltzmann transport (12 atoms, 10 bands, 354 irreducible k-points): 6 s on 4 vCPUs (Intel Xeon).", "Together these used 92 vCPU-minutes."]}}